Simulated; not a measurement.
{"formula": "Na2ZnSn2S6", "space_group": "Fdd2", "property": "relaxed structure and ground state", "method": {"name": "rev-vdW-DF2", "program": "VASP 6.6.1", "in_general": "The crystal is relaxed with density functional theory in VASP, a plane-wave PAW code, using rev-vdW-DF2, a nonlocal van der Waals functional, with spin. DFT starts from a learned potential's guess (PET-MAD or PET-OMat) where that lies near the starting structure, and from the starting structure too where the guess goes far. A few collinear magnetic orders are tried wherever a moment survives, and the relaxation keeps the starting symmetry unless such an order lowers it. All this is at 0 K, for perfectly ordered crystals, without zero-point energy, spin–orbit coupling or a Hubbard U. VASP gives the energies, forces and stresses, and our own optimiser moves the atoms and the cell, with the stress corrected for the finite cutoff."}, "structure": {"cell": {"a": 13.057, "b": 23.579, "c": 7.265}, "sites": [["Na", "16b", 0.0802, 0.2016, 0], ["Zn", "8a", 0, 0, 0.2343], ["Sn", "16b", 0.1225, 0.1109, 0.5117], ["S", "16b", 0.0353, 0.4204, 0.551], ["S", "16b", 0.0553, 0.3625, 0.0761], ["S", "16b", 0.1037, 0.2644, 0.6699]], "relaxed_in": "rev-vdW-DF2", "starting_structure": "a measured one from the Crystallography Open Database", "before_relaxation": {"space_group": "Fdd2", "cell": {"a": 12.951, "b": 23.58, "c": 7.285}, "sites": [["Na", "16b", 0.0803, 0.2028, 0], ["Zn", "8a", 0, 0, 0.2381], ["Sn", "16b", 0.1234, 0.1115, 0.511], ["S", "16b", 0.0374, 0.4209, 0.5546], ["S", "16b", 0.0545, 0.364, 0.0696], ["S", "16b", 0.1035, 0.266, 0.6728]]}}, "values": {"volume_Å3_per_atom": 25.42, "density_g_per_cm3": 3.21, "formation_energy_eV_per_atom": -0.744, "band_gap_eV": 1.61, "least_direct_gap_eV": 1.61, "magnetic_order": "none"}, "measured": ["Measured at an unlisted temperature: a = 12.951 Å, b = 23.580 Å and c = 7.285 Å (Yohannan and Vidyasagar, Journal of Solid State Chemistry, 2016; COD 1561496). The relaxed volume is 0.5% larger. In the measured cell, the relaxed fractional coordinates put every atom within 0.07 Å of its measured place."], "notes_on_the_results": {"notes": ["Relaxed Na₂ZnSn₂S₆: space group Fdd2, 22 atoms in the primitive cell, 25.42 Å³ per atom, 3.21 g/cm³", "Neighbours: Na has 5 S (4 at 2.82 to 2.90 and 1 at 3.27 Å) [2 more S at 3.85 to 3.86 Å]. Zn has 4 S (2 at 2.35 and 2 at 2.36 Å) [ZnS₄ tetrahedron]. Sn has 4 S at 2.39 to 2.47 Å [SnS₄ tetrahedron, angles 100 to 117°]. S1 has 1 Zn at 2.35 Å, 1 Sn at 2.40 Å (Zn–S–Sn 102°) and 2 Na at 2.90 and 3.27 Å. S2 has 2 Sn at 2.45 and 2.47 Å (101° apart) and 1 Na at 2.87 Å. S3 has 1 Zn at 2.36 Å, 1 Sn at 2.39 Å (Zn–S–Sn 101°) and 2 Na at 2.82 and 2.83 Å. The shortest Na–Sn distance is 3.63 Å, Zn–Sn 3.67 Å and Sn–Sn 3.79 Å.", "Formation energy: −0.744 eV per atom, from bcc Na (space group Im-3m), hcp Zn (space group P6_3/mmc), grey Sn (space group Fd-3m) and orthorhombic S₈ (space group Fddd).", "Magnetism: no moments survive from a start with parallel spins.", "Band gap (rev-vdW-DF2): 1.61 eV, direct, at Γ."]}, "run_times": {"this_calculation": ["VASP, rev-vdW-DF2 single point, 2 runs (22 atoms): 2.4 min (48 k-points) and 3.6 min (12 k-points, spin-polarised, light settings) on 32 vCPUs (AMD EPYC).", "The learned potential PET-OMat, finite-difference Hessian to precondition DFT's relaxation (22 atoms): 12 s on 4 vCPUs (AMD EPYC).", "VASP, rev-vdW-DF2 relaxation (22 atoms, 12 k-points, 3 steps): 4.5 min on 32 vCPUs (AMD EPYC).", "VASP, rev-vdW-DF2 single point with band energies (22 atoms, 20 k-points, bands at 42 k-points): 4.1 min on 32 vCPUs (AMD EPYC).", "Together these used 7.9 vCPU-hours."]}}